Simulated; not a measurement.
{"formula": "K6AmO6", "space_group": "R-3", "property": "effective masses", "method": {"name": "r²SCAN without spin–orbit coupling or phonons, as the bare bands' conductivity masses, averaged over each edge's carriers at 300 K", "program": "The DFT code and BoltzTraP2 26.3.1"}, "notes": ["A carrier's mass is the harmonic mean over directions.", "The distance to the next band is the least at one k-point, among the states within 0.1 eV of the edge.", "The masses are averaged over magnetic domains.", "A density-of-states mass is that of one band with both spins which would hold as many carriers.", "The moments are held in their order, which a real crystal may have lost at 300 K. Another order, even of nearly the same energy, can halve or double a heavy mass.", "In reality an actinide's 5f bands are much changed by spin–orbit coupling and by correlation, which are left out, so the figures for any edge that is made of them are only a rough guide.", "Coordinates of k are in the reciprocal axes of the conventional cell.", "The remaining notes are on the crystal's structure and ground state.", "Nearly all the compounds of Am from which the hull is built are copies of like elements' compounds, so a missing competing phase is likelier than usual.", "A partly filled 5f shell has several states in r²SCAN, and a calculation can end in one that is up to 0.1 eV per atom above the lowest, with another gap and another ranking of the magnetic orders. In our tests against measurement, r²SCAN bound trivalent americium too weakly, by about 0.8 eV for each Am atom, and tetravalent by 0.4. So it can make americium divalent where it really isn't.", "r²SCAN puts the filled 5f levels of americium too high and the empty ones too low, so the real gap may be much wider than r²SCAN's, as it was by 1.5 to 2 eV in our tests of three dioxides.", "r²SCAN can choose the wrong magnetic order, or give one to a crystal that really has none."], "caution": "Some of these results are doubtful; see the notes after them.", "values": {"electron_mass_mₑ": 29, "electron_masses_by_direction_mₑ": {"in the ab plane": 24, "along c": 43}, "electron_density_of_states_mass_mₑ": 10, "effective_density_of_conduction_states_at_300_K_per_cm3": 8.3e+20, "conduction_bottom_at": "Γ", "distance_to_the_next_conduction_band_of_its_spin_eV": 0.76, "distance_to_the_conduction_bottom_of_the_other_spin_eV": 1.55, "hole_mass_mₑ": 14, "hole_masses_by_direction_mₑ": {"in the ab plane": 11, "along c": 23}, "hole_density_of_states_mass_mₑ": 9.2, "effective_density_of_valence_states_at_300_K_per_cm3": 7e+20, "valence_top_at": "zone-boundary point k = (0.5, 0.5, 0)", "distance_to_the_next_valence_band_of_its_spin_eV": 0.0, "distance_to_the_valence_top_of_the_other_spin_eV": 0.99}, "structure": {"cell": {"a": 10.17, "c": 8.129}, "sites": [["K", "18f", 0.0478, 0.2602, 0.6622], ["Am", "3a", 0, 0, 0], ["O", "18f", 0.0368, 0.1845, 0.1499]], "relaxed_in": "r²SCAN", "starting_structure": "a guess, made by putting other elements into another crystal's structure, with its cell estimated from like compounds, by learned potentials and a fit to DFT's volumes"}, "ground_state": {"method": "r²SCAN", "program": "dft", "energy_above_hull_meV_per_atom": 0, "magnetic_order": "ferromagnetic", "kind_of_order_is_decided_in_this_method": false}, "notes_on_the_results": {"notes": ["HSE06 puts a band edge in another valley, so the masses may differ from these.", "The gap of these bands, 0.50 eV, is well under HSE06's, 2.20, so their edges may be other states than the real ones, or have other shapes.", "The remaining notes are on the crystal's structure and ground state.", "The crystal's relaxation moved far from the starting structure.", "The ground state's moments on americium are the spins alone, without the orbital moments that spin–orbit coupling brings. The real moments on americium, and their order, may be quite different, or they may vanish.", "The magnetic order is undecided, since the lowest states are too close to rank with confidence.", "A distortion to a lower symmetry shifts atoms by up to 0.02 Å, which is averaged out in the structure that is given."], "on_the_method": {"known_error": "We have no test on magnets or on bands as narrow as its electrons' and holes', whose masses depend strongly on the functional, and whose real carriers often hop as small polarons."}}, "run_times": {"this_property": ["r²SCAN single point with band energies, 5 runs (13 atoms, 180 k-points, spin-polarised): from 63 s (bands at 123 k-points) to 1.7 min (bands at 320 k-points) on 16 vCPUs (Intel Xeon), summing to 6.3 min.", "BoltzTraP2, band interpolation and Boltzmann transport (13 atoms, 3 bands, 409 irreducible k-points): 6 s on 4 vCPUs (Intel Xeon).", "Together these used 1.7 vCPU-hours."]}}